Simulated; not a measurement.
{"formula": "CrMo2S4", "space_group": "C2/c", "property": "band gap", "method": {"name": "HSE06, without phonons or spin–orbit coupling", "program": "dft", "known_error": "In our tests on 44 magnetic insulators of 3d metals, HSE06 missed the measured gap, mostly an edge of absorption, by 0.7 eV on average, and was usually too wide."}, "notes": ["The least direct gap is taken within one spin.", "HSE06's band edges were sought on its k-mesh, at points where the ground state's bands lie at or near their edges, and where its own levels pointed to a narrower gap. So a place that symmetry doesn't fix is usually taken from those bands, and is only rough.", "HSE06 can open a false gap in a magnetic chalcogenide, pnictide or intermetallic compound of V, Cr, Fe, Co or Ni that is really a metal, or make a real gap far too wide: in one of our tests three times the measured one.", "Coordinates of k are in the reciprocal axes of the conventional cell.", "The remaining notes are on the crystal's structure and ground state.", "A measured crystal that otherwise matches it is reported with a distortion to a lower symmetry, which the calculated one lacks.", "Without a U, r²SCAN can turn an insulating sulfide or selenide with moments into a metal, as r²SCAN did GaV₄S₈ in our tests, though most such metals had no gap in HSE06 either.", "r²SCAN can give a metal moments that are too large, or that the real one lacks, and can choose the wrong order."], "caution": "Some of these results are doubtful; see the notes after them.", "structure": {"cell": {"a": 11.926, "b": 6.577, "c": 13.009, "beta": 113.9}, "sites": [["Cr", "8f", 0.2405, 0.1236, 0.2482], ["Mo", "8f", 0.0891, 0.1501, 0.992], ["Mo", "8f", 0.0977, 0.4006, 0.4936], ["S", "8f", 0.0151, 0.1285, 0.1339], ["S", "8f", 0.0356, 0.3803, 0.646], ["S", "8f", 0.2378, 0.1321, 0.8878], ["S", "8f", 0.2491, 0.3793, 0.3951]], "relaxed_in": "r²SCAN", "starting_structure": "a calculated one from the Open Quantum Materials Database"}, "values": {"band_gap_eV": 0.26, "gap_type": "indirect", "valence_top_at": "Γ", "conduction_bottom_at": "zone-boundary point k = (0.5, 0.5, 0)", "least_direct_gap_eV": 0.53, "least_direct_gap_at": "near k = (0, 0.06, 0)"}, "ground_state": {"method": "r²SCAN", "program": "dft", "energy_above_hull_meV_per_atom": 16, "band_gap_eV": 0.0, "magnetic_order": "ferromagnetic"}, "notes_on_the_results": {"notes": ["Both edges belong to the majority spin.", "HSE06's state is the lower of two that were found with the d or f orbitals filled differently, by 6 meV per atom."]}, "run_times": {"this_property": ["HSE06 single point with band energies, 5 runs (28 atoms, 32 k-points, spin-polarised): from 1.9 min (bands at 6 k-points) to 10 min (bands at 15 k-points) on 32 vCPUs, summing to 34 min.", "PBEsol+U single point, 6 runs (28 atoms, 9 k-points, spin-polarised): 35 s to 4.0 min each on 4 vCPUs, summing to 7.7 min.", "PBEsol+U search for the lowest filling of the orbitals (28 atoms, 9 k-points, spin-polarised, light settings): 17 min on 4 vCPUs (Intel Xeon).", "PBEsol+U single point, 2 runs (28 atoms, 9 k-points, spin-polarised): 18 to 54 s each on 4 vCPUs.", "Together these used 20 vCPU-hours."]}}